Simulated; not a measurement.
{"formula": "Ti", "space_group": "P6_3/mmc", "property": "sound speeds, the Debye temperature, and rough estimates of the thermal conductivity", "method": {"name": "Christoffel's equation for sound, starting from the crystal as relaxed in AM05", "program": "VASP 6.6.1", "run_in": "AM05", "by_quantity": ["Debye temperature, longitudinal speed of sound, transverse speed of sound: AM05, from the elastic constants"], "in_general": "The elastic constants, from strained cells in the ground state's own method, give the speeds and the Debye temperature. Cahill's model gives the conductivity of a glass, and Slack's formula a rough one for the crystal, with no scattering calculated and the anharmonicity guessed from Poisson's ratio. In our test on 51 measured crystals, with r²SCAN's elastic constants, Slack's was typically off by a factor of 2.6, either way. The ground state's own program gives the stresses. Our own scripts fit the elastic constants to them, and apply the published formulas."}, "values": {"longitudinal_sound_speed_of_a_polycrystal_in_km/s": 6.19, "shear_sound_speed_of_a_polycrystal_in_km/s": 3.16, "Debye_mean_of_the_sound_speeds_in_km/s": 3.54, "highest_sound_speed_in_any_direction_in_km/s": 6.46, "lowest_sound_speed_in_any_direction_in_km/s": 2.99, "acoustic_impedance_of_a_polycrystal_in_MRayl": 29.4, "Debye_temperature_from_the_elastic_constants_in_K": 411, "least_lattice_thermal_conductivity_at_300_K_by_Cahill's_model_in_W/(m_K)": 0.93, "lattice_thermal_conductivity_at_300_K_by_Slack's_formula_in_W/(m_K)": null}, "structure": {"cell": {"a": 2.902, "c": 4.594}, "sites": [["Ti", "2c", "1/3", "2/3", 0.25]], "relaxed_in": "AM05", "starting_structure": "a measured one from the Crystallography Open Database"}, "notes_on_the_results": {"notes": ["Sound, from the elastic constants by VASP's AM05: in a polycrystal 6.19 km/s lengthwise and 3.16 in shear, from a bulk modulus of 118 GPa, a shear modulus of 47.3 GPa and a density of 4.75 g/cm³. Its acoustic impedance is 29.4 MRayl.", "The three waves' speeds in km/s are 6.22, 3.18 and 2.99 along a; 6.46, 2.99 and 2.99 along c. Over all directions they range from 2.99 to 6.46.", "Debye temperature: 411 K, from a mean speed of 3.54 km/s, which is over the single crystal's directions and weights the slowest waves most.", "Cahill's model gives 0.93 W/(m K) at 300 K for the conductivity that its lattice would have as a glass, which is roughly the least that it could have.", "In AM05 it is a metal, whose electrons carry and scatter heat, so Slack's estimate is left out."]}, "run_times": {"this_calculation": ["The learned potential PET-OMat, finite-difference Hessian to precondition DFT's relaxation, 4 runs (2 atoms): 1 to 9 s each on 4 vCPUs (Intel Xeon), summing to 20 s.", "VASP, AM05 relaxation in a fixed cell for the elastic constants, 4 runs (2 atoms, 14,112 k-points): from 33 s (1 step) to 11 min (4 steps) on 16 vCPUs, summing to 22 min.", "Together these used 5.8 vCPU-hours."]}}